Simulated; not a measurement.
{"property": "adsorption energy", "adsorbate": "SiH2Cl2", "adsorbate_name": "dichlorosilane", "adsorbate_formula": "H2Cl2Si", "surface": "bare WC(0001), ending in W", "series": ["Adsorption of the chlorosilanes on bare WC(0001), ending in W, changing the number of Cl", "Adsorption of SiH2Cl2 on the bare close-packed faces of TiN, TaN and WC, changing the compound"], "definition": "The energy of the slab with one adsorbate, less those of the relaxed clean slab and the free adsorbate, so that a negative one means binding. It has no zero-point, thermal or spin–orbit term.", "method": "Plane-wave PAW DFT, with a dipole correction and Gaussian smearing of 0.2 eV, extrapolated to none. r²SCAN+rVV10 relaxed the slabs at a cutoff of 570 eV with a shifted 2×2 mesh, and their energies are single points with a Γ-centred 3×3 mesh. rev-vdW-DF2 and vdW-DF2 each relaxed the lowest structure and its references again, with no search of its own (so a looser form may be lower in it) and with the slab scaled to its own lattice, at 510 eV (570 for vdW-DF2). The free adsorbate is in a box, at Γ with 0.01 eV of smearing. The DFT code's cutoffs are the middle of a smooth edge, and its single points have its search for lower electronic states. The slab's runs have no spin.", "slab": "The slab was cut from the bulk crystal, with 7 atomic layers, and W outermost on both sides. The lowest 3 are held at the bulk's places. Its cell has 48 W and 36 C, and one adsorbate on one side, which is 1.14 per nm².", "search": "The learned potential PET-MAD with D3 and another learned potential proposed poses from 208 starts and 48 further moves. DFT took a few steps in 10 trials, and went on to relax 3. The search was for the whole molecule, and didn't look for its reactions, whose products may lie much lower. Starts were put in contact, so a barrier may lie between the gas and a structure here.", "known_errors": "Against 5 measured energies of small molecules on RuO₂, IrO₂ and TiN, r²SCAN+rVV10 failed our check. It missed them by 0.47 eV on average (41% of their mean), mostly binding too strongly. The other methods' errors in the energies were 31% in rev-vdW-DF2, 17% in vdW-DF2 and 36% in RPBE. None of those adsorbates had Cl or Si. Against the RPA on its own structures, on Cu, Ru, Mo and TiN, r²SCAN+rVV10 bound molecules more strongly by 0.42 eV on average (44%, in 38 cases), and atoms and radicals by 0.45 eV (12%, in 17). rev-vdW-DF2 did so by 21% and 13%. In 70 random cases, two searches that were at least as thorough as this one differed by over 0.05 eV in five (by up to 1.2 eV, or about 50%), and in a sixth only one of them found a minimum with the molecule whole. So a lower structure is missed in a few per cent or more. In 25 cases, 1.3 to 2 times the area moved the energy by 0.02 eV on average (1%), and 0.19 at most. On ten metallic faces two more held layers moved CO's and O's energies by 0.06 eV on average (2%), and by 0.13 at most.", "adsorption_energy_eV": {"r²SCAN+rVV10": -2.99, "rev-vdW-DF2": -2.78, "vdW-DF2": -1.64}, "agreement": "The 3 functionals agree on the sign. They span 1.35 eV, or 45% of r²SCAN+rVV10's value.", "lower_product_from_another_start": {"about": "So in r²SCAN+rVV10 the whole adsorbate is at best metastable. The barrier to this wasn't calculated and may be high, and other products may lie lower.", "binding": "It is split into SiH2 (bonded to the surface's W) and 2 × Cl (bonded to the surface's W). Within the adsorbate 2 Si–Cl bonds opened.", "energy_from_the_same_zero_eV": {"r²SCAN+rVV10": -4.76, "rev-vdW-DF2": -4.43, "vdW-DF2": -2.99}}, "log10_of_the_desorption_rate_per_s": {"about": "Only an estimate, which takes the binding energy for the barrier. Its prefactor of 1e16 per second is assumed, and could be off by two or three powers of ten. Each 0.1 eV of error in the energy is about another, and r²SCAN+rVV10 mostly binds too strongly, so the true rate is probably higher, and may lie outside the range. A reaction may come first.", "150 °C": {"r²SCAN+rVV10": -20, "range_over_the_functionals": [-20, -4]}, "300 °C": {"r²SCAN+rVV10": -10, "range_over_the_functionals": [-10, 2]}}, "in_r²SCAN+rVV10": {"geometry": {"about": "A bond here is a distance within 0.4 Å of the sum of two covalent radii, or 0.3 Å with H.", "binding": "Its Si is bonded to 3 W of the surface; 2 of its H are each bonded to 1 W of the surface; 1 of its Cl is bonded to 1 W of the surface.", "bonds_to_the_surface": {"adsorbate Si (which had bonds to 2 Cl and 2 H) to surface W (which had 3 C among its neighbours)": {"ang": [2.51, 2.51, 3.08], "bond_index_ICOBI": [0.45, 0.45, 0.12]}, "adsorbate H (which had bonds to 1 Si) to surface W (which had 3 C among its neighbours)": {"ang": [1.84, 1.84], "bond_index_ICOBI": [0.32, 0.32]}, "adsorbate Cl (which had bonds to 1 Si) to surface W (which had 3 C among its neighbours)": {"ang": [2.65], "bond_index_ICOBI": [0.32]}}, "height_of_its_lowest_Si_over_the_outermost_W_ang": 2.05, "its_most_changed_bonds_free_and_adsorbed_ang": {"Si–H": [[1.473, 1.696], [1.473, 1.695]], "Si–Cl": [[2.04, 2.175], [2.04, 2.055]]}, "largest_move_in_the_slab_but_for_H_ang": {"W": 0.07}, "shortest_distance_to_its_periodic_images_ang": 7.02}, "parts_of_the_energy_eV": {"straining_the_slab": 0.11, "straining_the_adsorbate": 2.0, "joining_the_two_in_those_shapes": -5.1}, "rVV10's_term_within_the_whole_eV": -0.46, "bader_charges_e": {"net_on_the_adsorbate's_atoms": -0.8, "at_its_closest_bonds_before_and_after": {"adsorbate H (which had bonds to 1 Si)": [-0.68, -0.58], "adsorbate Cl (which had bonds to 1 Si)": [-0.78, -0.74], "adsorbate Si (which had bonds to 2 Cl and 2 H)": [2.91, 1.88], "surface W (which had 3 C among its neighbours)": [0.72, 0.86]}}, "dipole_of_the_free_adsorbate_debye": 1.12, "work_function_clean_and_covered_eV": [5.17, 5.2], "d_band_centre_of_the_clean_site_from_the_fermi_level_eV": {"W": 0.42}, "vibrations": {"about": "Harmonic and unscaled. The slab is fixed but for atoms bonded to the adsorbate (unless 6.5 or more times as heavy as their partner), so some modes are partly the slab's. The zero-point change is with all of it fixed. The adsorbed list has only modes with over 12% of their kinetic energy on the adsorbate. Modes against the surface are rough, and those under 100 cm⁻¹ aren't listed.", "free_per_cm": [2277, 2264, 956, 874, 713, 596, 584, 522, 186], "adsorbed_per_cm": [1624, 1616, 1161, 1110, 581, 568, 568, 391, 278, 255, 189, 171, 158, 143, 104], "change_of_zero_point_energy_on_adsorption_eV": -0.02}, "other_relaxed_structures": [{"binding": "Its Si is bonded to 3 W of the surface; 2 of its H are each bonded to 1 W of the surface; 1 of its Cl is bonded to 1 W of the surface.", "closest_bonds": ["adsorbate Si (which had bonds to 2 Cl and 2 H) to surface W (which had 3 C among its neighbours), 2.51 Å", "adsorbate Si (which had bonds to 2 Cl and 2 H) to surface W (which had 3 C among its neighbours), 2.51 Å"], "energy_from_the_same_zero_eV": -2.95}], "structure": {"about": "In Å, from the slab's nearest atom, with z along the outward normal.", "cell_ang": [[10.071, 0.0, 0.0], [-5.035, 8.721, 0.0], [0.0, 0.0, 29.0]], "adsorbate": ["Si -1.18 0.92 2.01", "H -2.65 1.73 1.82", "H 0.26 0.04 1.82", "Cl -1.71 0.00 3.77", "Cl -0.14 2.72 2.66"], "nearest_atoms_of_the_slab": ["W 0.00 0.00 0.00", "W -2.56 1.48 0.00", "W 0.00 2.95 0.02", "W 2.52 1.48 -0.05", "W -2.54 4.40 -0.05", "W -5.06 2.93 -0.04", "W 2.51 -1.44 -0.04", "W -2.54 -1.45 -0.04", "C -0.85 1.48 -1.37", "W -5.06 0.01 -0.05", "W -0.02 -2.90 -0.05", "C -3.38 2.93 -1.40", "C 1.67 0.01 -1.40", "C -0.86 -1.43 -1.40", "C -3.37 0.02 -1.40"]}}, "as_the_other_functionals_relaxed_it": {"rev-vdW-DF2": {"lattice_longer_by_percent": 0.3, "bond_from_its_Si_to_W_ang": 2.51}, "vdW-DF2": {"lattice_longer_by_percent": 2.4, "binding": "Its Si is bonded to 2 W of the surface; 2 of its H are each bonded to 1 W of the surface; 1 of its Cl is bonded to 1 W of the surface.", "bond_from_its_Si_to_W_ang": 2.57}}, "orbital_levels_from_the_vacuum_eV": {"about": "An empty level within 1.2 eV of the vacuum is left out.", "r²SCAN+rVV10": {"free_adsorbate": {"highest_filled": -8.08}}}, "runs_below": "They are those on the slab with its adsorbate, and any that ran out of memory. The references' had like inputs, and are left out with their warnings. The first steps were stopped after six on purpose, which the DFT code can call a failure.", "run_times": ["relaxations with a learned potential, and not DFT (89 atoms): 18 s on one shared H100.", "search for poses with the learned potential PET-MAD-S 1.6.0 and D3 (89 atoms): 737 s on 16 vCPUs (Intel Xeon).", "r²SCAN+rVV10 first steps from several poses in the DFT code, 3 runs (89 atoms): 606 to 1,251 s each on 8 vCPUs (Intel Xeon).", "r²SCAN+rVV10 relaxation, 2 runs (89 atoms): 70 to 213 s each on 8 vCPUs (AMD EPYC, Intel Xeon).", "r²SCAN+rVV10 forces at displaced structures, for vibrations, in the DFT code (89 atoms): 4,669 s on 8 vCPUs (Intel Xeon).", "r²SCAN+rVV10 single point, 3 runs (89 atoms): 609 to 1,126 s each on 8 vCPUs (Intel Xeon).", "rev-vdW-DF2 relaxation, 2 runs (89 atoms): 73 to 88 s each on 8 vCPUs (AMD EPYC).", "rev-vdW-DF2 single point, 2 runs (89 atoms): 109 to 116 s each on 8 vCPUs (Intel Xeon).", "vdW-DF2 relaxation, 2 runs (89 atoms): 112 to 272 s each on 8 vCPUs (AMD EPYC, Intel Xeon).", "vdW-DF2 single point, 2 runs (89 atoms): 80 to 121 s each on 8 vCPUs (AMD EPYC, Intel Xeon)."]}